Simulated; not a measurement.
{"formula": "Y3Pt2Ga9", "space_group": "Immm", "property": "surface energy and work function", "of": {"face": "(0 1 1)", "termination": "half a plane of Ga, with Ga at 0.71 Å and Y at 1.37 Å beneath it as cut"}, "method": {"name": "r²SCAN on a slab", "program": "dft", "known_error": "In our r²SCAN tests, work functions were 0.2 eV too low on average and up to 0.7 (37 faces of 16 crystals), and five elements' mean surface energies within 21% of measurement; compounds' are untested."}, "notes": ["The surface stress is rough: in our test on one face of a metal, it went from 0.8 to 1.9 N/m with the mesh and the thickness.", "The cut leaves half of one plane on each side, and a face that ends in a whole plane can have very different values.", "The cut breaks 18.1 Y–Ga (3.01 to 3.09 Å), 12.1 Ga–Ga (2.65 to 2.71 Å), 6.0 Pt–Ga (3.10 Å) and 6.0 Y–Pt (3.15 Å) bonds per nm², for the two new faces together.", "The slab is bare and stoichiometric. A learned potential (PET-OMat) chose its cut and starting positions, from which r²SCAN relaxed it, with its middle held. A reconstruction may have been missed, and no other thickness was tried.", "The values leave out spin–orbit coupling."], "values": {"surface_energy_J_per_m2": 1.11, "work_function_eV": 4.01, "tensile_surface_stress_averaged_over_directions_N_per_m": 1.2, "outer_atoms_move_out_from_slab_middle_A": {"Ga": -0.39}}, "structure": {"cell": {"a": 4.184, "b": 9.99, "c": 12.248}, "sites": [["Y", "2a", 0, 0, 0], ["Y", "4i", 0, 0, 0.3233], ["Pt", "4h", 0, 0.2287, 0.5], ["Ga", "2d", 0.5, 0, 0.5], ["Ga", "8l", 0, 0.2794, 0.1292], ["Ga", "8l", 0, 0.3748, 0.3312]], "relaxed_in": "r²SCAN", "starting_structure": "a calculated one from the Materials Project", "slab": {"atoms": 56, "thickness_A": 15.5, "surface_cell": {"a": 8.17, "b": 8.37, "gamma": 104.8}}}, "ground_state": {"method": "r²SCAN", "program": "dft", "energy_above_hull_meV_per_atom": 11, "magnetic_order": "none"}, "notes_on_the_results": {"notes": ["Another cut of this face gives 1.15 J/m², as the mean of its two sides."]}, "run_times": {"this_property": ["The learned potential PET-OMat, first guess at the structure, which DFT may not use (14 atoms): 9 s on 4 vCPUs (Intel Xeon).", "The learned potential PET-OMat, screening and relaxations of candidate slabs, 3 runs (at most 112 atoms): from 38 s (1 face) to 12 min (14 faces) on 16 vCPUs (AMD EPYC), summing to 15 min.", "r²SCAN relaxation in a fixed cell, 3 runs (cell with vacuum): from 35 s (70 atoms, 12 k-points, 6 steps) to 2.6 min (70 atoms, 15 k-points, 7 steps) on 16 vCPUs, summing to 4.5 min.", "r²SCAN relaxation in a fixed cell (28 atoms, 45 k-points, cell with vacuum, 5 steps): 4.0 min on 4 vCPUs (Intel Xeon 6975P-C).", "r²SCAN single point, 4 runs: from 37 s (70 atoms, 30 k-points, cell with vacuum) to 2.3 min (14 atoms, 930 k-points) on 16 vCPUs, summing to 6.2 min.", "r²SCAN single point, 3 runs: from 3.7 min (14 atoms, 819 k-points) to 7.0 min (28 atoms, 91 k-points, cell with vacuum) on 4 vCPUs (Intel Xeon), summing to 15 min.", "r²SCAN single point (56 atoms, 49 k-points, cell with vacuum): 6 s on one H100 GPU.", "Together these used 8.0 vCPU-hours and 6 s of an H100.", "These runs were for 4 cuts of its faces together."]}}